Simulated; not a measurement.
{"formula": "IrP2", "space_group": "P2_1/c", "property": "effective masses", "method": {"name": "r²SCAN without spin–orbit coupling or phonons, as the bare bands' conductivity masses, averaged over each edge's carriers at 300 K", "program": "The DFT code and BoltzTraP2 26.3.1", "known_error": "In our tests against HSE06 with spin–orbit coupling, r²SCAN's mean masses were 8% off for the electrons of 12 semiconductors and 13% off for the holes of nine, which were mostly too light."}, "notes": ["A carrier's mass is the harmonic mean over directions.", "The distance to the next band is the least at one k-point, among the states within 0.1 eV of the edge.", "Spin–orbit coupling splits a degenerate valence top, and can make the holes' density-of-states mass lighter.", "Coordinates of k are in the reciprocal axes of the conventional cell."], "structure": {"cell": {"a": 5.77, "b": 5.806, "c": 5.87, "beta": 111.32}, "sites": [["Ir", "4e", 0.2279, 0.0011, 0.2085], ["P", "4e", 0.1654, 0.1235, 0.8119], ["P", "4e", 0.3422, 0.6183, 0.1298]], "relaxed_in": "r²SCAN", "starting_structure": "a calculated one from the Materials Project"}, "values": {"electron_mass_mₑ": 0.88, "electron_masses_by_direction_mₑ": {"at 14° from the normal to the bc plane": 0.52, "at 14° from c": 1.2, "along b": 1.4}, "electron_density_of_states_mass_mₑ": 0.95, "effective_density_of_conduction_states_at_300_K_per_cm3": 2.3e+19, "conduction_bottom_at": "Γ", "distance_to_the_next_conduction_band_eV": 0.74, "hole_mass_mₑ": 0.39, "hole_masses_by_direction_mₑ": {"at 17° from c": 0.28, "along b": 0.29, "at 17° from the normal to the bc plane": 1.6}, "hole_density_of_states_mass_mₑ": 1.2, "effective_density_of_valence_states_at_300_K_per_cm3": 3.4e+19, "valence_top_at": "near k = (0.45, 0.49, −0.52)", "distance_to_the_next_valence_band_eV": 0.0}, "ground_state": {"method": "r²SCAN", "program": "dft", "energy_above_hull_meV_per_atom": 0, "magnetic_order": "none"}, "notes_on_the_results": {"notes": ["Two bands meet at the valence top.", "The remaining notes are on the crystal's structure and ground state.", "At its size, the gap in r²SCAN is typically 20 to 40% too narrow, by our tests, and can be under half the real one."]}, "run_times": {"this_property": ["r²SCAN single point with band energies, 5 runs (12 atoms, 128 k-points): from 5 s (bands at 90 k-points) to 22 s (bands at 320 k-points) on 16 vCPUs (AMD EPYC), summing to 59 s.", "r²SCAN single point with band energies (12 atoms, 128 k-points, bands at 1 k-point): 7 s on 4 vCPUs (AMD EPYC).", "BoltzTraP2, band interpolation and Boltzmann transport (12 atoms, 3 bands, 591 irreducible k-points): 3 s on 4 vCPUs (AMD EPYC).", "Together these used 16 vCPU-minutes."]}}